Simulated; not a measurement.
{"formula": "K2HgPo2", "space_group": "Ibam", "property": "relaxed structure and formation energy", "method": {"name": "r²SCAN+rVV10", "program": "our DFT code", "known_error": "On compounds with a large volume per atom in our tests, it missed measured formation enthalpies by 0.06 eV per atom and volumes by 1.7% on average."}, "notes": ["A learned potential took the relaxation's first steps, and DFT finished it. No distortion of lower symmetry was looked for, except any that an order of spins or orbitals brings, so the crystal may be unstable against one.", "The values with spin–orbit coupling rest on a further run, with no atom moved. All the others leave it out. In our tests on six compounds, our DFT code and VASP differed by 0.01 eV per atom on average in the coupling's effect on the formation energy.", "The hull is built from a list of measured and predicted phases of these elements, in the same method. Most of those were relaxed by a learned potential and then loosely by DFT, which in a few left the potential's cell as it was.", "Without spin–orbit coupling, which lowers free atoms of Tl, Pb, Bi and Po, the cohesive energy is too high.", "The density takes Po's mass number as 209.", "Nearly all the compounds of Po from which the hull is built are copies of like elements' compounds, so a missing competing phase is likelier than usual.", "Polonium has no stable isotope, so this crystal is radioactive.", "Its two gaps alone don't show whether spin–orbit coupling has inverted the bands.", "Without spin–orbit coupling, the gap in r²SCAN+rVV10 of a compound of Pb, Bi or Po can be far wider than the real one, as it is in PbTe and Bi₂Te₃.", "With spin–orbit coupling a gap in r²SCAN+rVV10 is usually too narrow, unless the bands are inverted, so it needn't be nearer the real one than the gap without."], "structure": {"cell": {"a": 7.444, "b": 14.467, "c": 7.417}, "sites": [["K", "8j", 0.1955, 0.3652, 0], ["Hg", "4a", 0, 0, 0.25], ["Po", "8j", 0.2113, 0.1176, 0]], "relaxed_in": "r²SCAN+rVV10", "before_relaxation": {"source": "a guess, made by putting other elements into another crystal's structure, with its cell estimated from like compounds, by learned potentials and a fit to DFT's volumes", "space_group": "Ibam", "cell": {"a": 7.464, "b": 14.401, "c": 7.618}, "sites": [["K", "8j", 0.193, 0.3641, 0], ["Hg", "4a", 0, 0, 0.25], ["Po", "8j", 0.2092, 0.1174, 0]]}}, "values": {"formation_energy_eV_per_atom": -0.743, "energy_above_hull_meV_per_atom": 0, "cohesive_energy_eV_per_atom": 2.24, "band_gap_eV": 0.99, "gap_is_direct": false, "least_direct_gap_eV": 1.06, "density_g_per_cm3": 5.79, "volume_Å3_per_atom": 39.94, "magnetic_order": "none", "formation_energy_with_spin_orbit_eV_per_atom": -0.706, "band_gap_with_spin_orbit_eV": 0.39, "least_direct_gap_with_spin_orbit_eV": 0.44, "dimensions_of_bonding": 3, "is_polar": false, "nearest_neighbours_Å": {"Hg–Po": 2.97, "K–Hg": 3.52}, "neighbours": {"K": "2 Hg at 3.52 Å and 6 Po at 3.58 to 3.85 Å", "Hg": "4 Po at 2.97 Å and 4 K at 3.52 Å", "Po": "2 Hg at 2.97 Å (77° apart) and 6 K at 3.58 to 3.85 Å"}, "shortest_distances_of_other_pairs_Å": {"Hg–Hg": 3.71}, "lowest_mixture_of_other_formulas": [{"formula": "K6HgPo4", "space_group": "P6_3mc", "share_of_atoms": 0.44, "formation_energy_eV_per_atom": -0.939, "structure_is_by_analogy": true}, {"formula": "K2Po3", "space_group": "Pnma", "share_of_atoms": 0.4, "formation_energy_eV_per_atom": -0.755, "structure_is_by_analogy": true}, {"formula": "Hg", "share_of_atoms": 0.16}], "energy_above_that_mixture_meV_per_atom": -28}, "notes_on_the_results": {"notes": ["The formation energy is relative to bcc K, solid Hg and simple cubic Po.", "Another structure of this formula, one built by analogy with a form of K₂HgS₂, in space group Pbcm, lies 50 meV per atom above the crystal.", "The relaxed crystal is itself among the listed phases, one built by analogy with a form of K₂ZnTe₂.", "No moments survive from a start with parallel spins.", "The band gap is indirect, from Γ to the zone-boundary point k = (0, 1, 0). The least direct gap lies at Γ. Here k is in the reciprocal axes of the conventional cell."]}, "run_times": {"relaxation_and_ground_state": ["The learned potential PET-MAD, first guess at the structure, which DFT may not use (10 atoms): 16 s on 4 vCPUs (AMD EPYC).", "Our DFT code, r²SCAN+rVV10 single point, 2 runs (10 atoms): 44 s (32 k-points) and 1.9 min (3×3×3 k-mesh, spin-polarised) on 4 vCPUs (Intel Xeon).", "Our DFT code, r²SCAN+rVV10 relaxation (10 atoms, 3×3×3 k-mesh, 16 steps): 8.9 min on 4 vCPUs (Intel Xeon).", "Our DFT code, r²SCAN+rVV10 relaxation (10 atoms, 96 k-points, 2 steps): 28 s on 16 vCPUs (Intel Xeon).", "Our DFT code, r²SCAN+rVV10 single point with band energies (10 atoms, 72 k-points, bands at 76 k-points): 27 s on 16 vCPUs (Intel Xeon).", "Our DFT code, r²SCAN+rVV10 single point with band energies (10 atoms, 72 k-points, bands at 8 k-points): 62 s on 4 vCPUs (Intel Xeon).", "Our DFT code, r²SCAN+rVV10+SOC single point with band energies, 2 runs (10 atoms, 32 k-points): 79 s (bands at 10 k-points) and 7.3 min (with a search for the band edges over many further k-points) on 16 vCPUs (Intel Xeon).", "Together these used 3.4 vCPU-hours."]}}